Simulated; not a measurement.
{"formula": "SrNi4O8", "space_group": "R-3m", "property": "a calculation that gave no result", "of": {"calculation": "a search for hops in a learned potential", "settings": {"ion": "O", "by": "interstitial"}}, "method": {"name": "a search for hops in a learned potential, for the crystal as relaxed in r²SCAN+U (U = 2.4 eV on Ni)", "program": "UPET 0.3.1, and the DFT code"}, "notes": ["The remaining notes are on the crystal's structure and ground state.", "In our tests on oxides of divalent Mn or Ni, the gap in r²SCAN with a U was mostly too narrow, by up to 1.8 eV.", "r²SCAN+U can choose the wrong magnetic order, or give one to a crystal that really has none."], "caution": "The crystal's structure or ground state is in some doubt; see the notes after the results.", "structure": {"cell": {"a": 5.667, "c": 17.92}, "sites": [["Sr", "3a", 0, 0, 0], ["Ni", "3b", 0, 0, 0.5], ["Ni", "9d", 0.5, 0, 0.5], ["O", "6c", 0, 0, 0.2198], ["O", "18h", 0.1562, 0.8438, 0.1114]], "relaxed_in": "r²SCAN+U (U = 2.4 eV on Ni)", "starting_structure": "a calculated one from the Materials Project"}, "ground_state": {"method": "r²SCAN+U", "program": "dft", "energy_above_hull_meV_per_atom": 38, "magnetic_order": "antiferromagnetic"}, "notes_on_the_results": {"notes": ["No barrier is given for interstitial O, since the search in the learned potential failed to reach the saddle of a hop that may decide the barrier. So DFT had no sound path to calculate. The search ran in the learned potential PET-OMat, in a supercell of 104 atoms that repeats every 11.3 Å, with the crystal's lattice held. The interstitial and its saddles were then relaxed again in a cell of 312 atoms (13.6 Å), whose energies are given. The potential has no notion of charge. In PET-OMat the perfect supercell is slightly unstable: relaxed from small random shifts, its atoms end up to 0.19 Å from their sites, and its energy falls by 0.5 meV per atom, or 0.05 eV in all. The hops are those of the distorted supercell, with one of each kind standing for the rest. The interstitial can rest in several forms. Form A is at (0.33, 0.67, 0.36), with 1 O at 1.32 Å. Form B, which is 0.47 eV higher, is a pair of O atoms 1.34 Å apart that share one O1 site. Form C, which is 0.61 eV higher, is at (0.21, 0.42, 0.03), with 1 O at 1.34 Å. Energies are counted from the interstitial's lowest form. The interstitial's lowest hops are one from form A to form B, in which the interstitial only turns in place, 2 atoms moving by 0.97 and 0.86 Å, with its saddle at 0.47 eV; one from form B to form B, of 0.76 Å, at 0.47 eV; one from form B to form B, in which 4 atoms move, but not in step, by 2.91, 2.36, 1.21 and 0.86 Å, at 1.31 eV (1.82 in the smaller cell); one from form A to form B, in which 3 atoms move together, by 3.20, 2.46 and 1.21 Å, at 1.45 eV (1.86 in the smaller cell); one from form B to form C, in which 2 atoms move together, by 1.69 and 0.86 Å, at 1.86 eV in the smaller cell. A saddle that is given only for the smaller cell couldn't be followed into the larger. Of 40 candidate hops, 13 were followed to a saddle. As the potential relaxes them, without DFT, the hops that it followed to a saddle cross the crystal in the ab plane at 1.31 eV, which fails a check and may be far off. That figure doesn't count as a value. Halfway along, and roughly relaxed by the potential in the smaller cell, one hop whose saddle wasn't reached lies at 0.38 eV (though its saddle is probably over 0.60). The search broke down there, so that is no result. Every barrier, place, length and energy here, but the perfect crystal's, comes from structures that the learned potential relaxed and DFT didn't. Fixed settings of the search for hops, unless a run says otherwise: BFGS relaxes the defect's forms to 0.015 eV/Å or for 150 steps, whichever comes first. Each hop is first relaxed halfway along, in up to 5 of the roomiest ways past the atoms in between. Only hops that may bear on a barrier, and a few more, get a band, by one of those ways. Another way gets one only if its middle lies below that band's top, so a lower way can be missed. A band starts with 5 to 9 images between its ends, and has springs of 1 eV/Å² and the improved tangent. FIRE moves it to 0.3 eV/Å or for 25 steps, and then, with its top image climbing and looser limits for the others, to 0.04 eV/Å or for 80 steps. A band that passes a resting place is split there. A top image that hasn't settled is then moved on its own, by BFGS. A hop is given up if its ends relax to other places, if over 0.12 eV/Å is left on its top image, or if an atom jumps over 2.2 Å between images. In a larger cell BFGS relaxes each form and saddle to 0.01 eV/Å or for 110 steps, with a saddle kept from moving along its band. Any band still running 120 minutes into the search is stopped, and so is any relaxation at 180 minutes. Within one search, any second potential only recalculates the energies, with no atom moved, and its figures aren't given here.", "The remaining notes are on the crystal's structure and ground state.", "Learned potentials relaxed some other structures of this formula and put them higher, and DFT didn't calculate them, so one may still be lower."]}, "run_times": {"this_calculation": ["The learned potential PET-OMat, relaxations and nudged elastic bands for an interstitial's hops, then single points of the smaller cell in MACE-MPA-0 (105 atoms, at least 13 paths, minima and saddles relaxed again with 313 atoms): 2.1 h on 16 vCPUs (AMD EPYC)."]}}